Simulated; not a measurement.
{"formula": "Pb2Sb2O7", "space_group": "Ima2", "property": "orbital make-up of the electronic states", "method": {"name": "r²SCAN, with Löwdin's projections of the states", "program": "our DFT code", "known_error": "In our tests on 61 crystals, our DFT code and VASP agreed within 0.05 eV on a centre and 1 point on a share nine times in ten, but another choice of orbitals often changes a share by 10 to 60% of itself, and typically moves a centre by 0.1 eV, or by 0.3 for an early metal's d and 0.7 for a metal's p."}, "notes": ["Our DFT code projects the states on free atoms' orbitals, made orthogonal by Löwdin's method, and our own script averages over energy, so counts and shares are approximate.", "A shell's centre is the mean energy of the middle 80% of its filled states, over all its element's atoms, and its marks are the means around their 10% and 90% points. Its count includes its share of the bonds, so a formally empty shell has one too.", "What a shell has below the lowest energy that is counted, as in the 2s bands of N, O and F, is left out, so its count can be short.", "Energies are from the valence-band top, and states are counted down to −12 eV, or −17 for Pb 6s and Sb 5s. A shell may have gaps between its marks, so its centre is a mean and needn't be a level. Weight in a distant band can pull a mark far out, and the centre too.", "The shares of the highest filled and the lowest empty state are means over any states that are degenerate with them. Those within 0.3 eV can differ, since a flatter band nearby can outweigh that state.", "The rest of the states lies in shells that aren't named, such as most elements' outer s, or in no orbital, as between the atoms.", "These states are calculated without spin–orbit coupling, which would split Pb 6p and Sb 5p.", "The remaining notes are on the crystal's structure and ground state.", "The gap in r²SCAN is typically 20 to 30% too narrow, by our tests."], "values": {"filled_shells": {"Pb 6s": {"electrons_per_atom": 1.9, "centre_eV": -5.33, "lower_mark_eV": -7.5, "upper_mark_eV": -0.3}, "Pb 6p": {"electrons_per_atom": 0.9, "centre_eV": -3.33, "lower_mark_eV": -5.7, "upper_mark_eV": -1.8}, "Sb 5s": {"electrons_per_atom": 0.7, "centre_eV": -8.75, "lower_mark_eV": -10.1, "upper_mark_eV": -5.3}, "Sb 5p": {"electrons_per_atom": 1.1, "centre_eV": -5.33, "lower_mark_eV": -7.5, "upper_mark_eV": -3.3}, "O 2p": {"electrons_per_atom": 5.0, "centre_eV": -2.98, "lower_mark_eV": -6.6, "upper_mark_eV": -1.0}}, "shares_within_0.3_eV_of_the_valence_band_top_percent": {"O 2p": 71, "Pb 6s": 24, "Pb 6p": 1, "Sb 5p": 1, "the rest": 3}, "shares_within_0.3_eV_of_the_conduction_band_bottom_percent": {"Sb 5s": 39, "O 2p": 36, "Pb 6p": 6, "Pb 6s": 3, "Sb 5p": 2, "the rest": 14}, "shares_of_the_highest_filled_state_percent": {"O 2p": 75, "Pb 6s": 21, "the rest": 2}, "shares_of_the_lowest_empty_state_percent": {"Sb 5s": 39, "O 2p": 34, "Pb 6p": 8, "Pb 6s": 3, "Sb 5p": 2, "the rest": 14}}, "structure": {"cell": {"a": 10.47, "b": 7.903, "c": 7.505}, "sites": [["Pb", "4a", 0, 0, 0], ["Pb", "4b", 0.25, 0.2072, 0.2797], ["Sb", "4a", 0, 0, 0.5134], ["Sb", "4b", 0.25, 0.7477, 0.2613], ["O", "4b", 0.25, 0.6587, 0.5122], ["O", "8c", 0.0891, 0.2136, 0.5063], ["O", "8c", 0.1159, 0.577, 0.2132], ["O", "8c", 0.1215, 0.572, 0.8142]], "relaxed_in": "r²SCAN", "starting_structure": "a calculated one from the Materials Project"}, "ground_state": {"method": "r²SCAN", "program": "our DFT code", "energy_above_hull_meV_per_atom": 4, "magnetic_order": "none"}, "run_times": {"this_property": ["Our DFT code, r²SCAN single point with density of states (22 atoms, 4×4×4 k-mesh, 9×9×9 k-mesh for the density of states): 69 s on 16 vCPUs (AMD EPYC)."]}}